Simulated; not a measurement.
{"formula": "K3LaTe2O9", "space_group": "P6_3/mmc", "property": "electronic permittivity and Born charges", "method": {"name": "HSE06 perturbation theory, with the ions held, on the structure from r²SCAN", "program": "dft", "known_error": "In our tests of HSE06 on 19 crystals without moments, the electronic permittivity was typically 2% from the measured one, and at worst 35% too low."}, "notes": ["The indices and the reflectance, at normal incidence, hold well below the gap and above the vibrations, and the polarisability is by Clausius and Mossotti's relation. A single permittivity is a mean over directions, and the single index and the reflectance follow from the mean electronic permittivity. The principal indices are listed lowest first, and the birefringence is their spread.", "Tensors have x along a and y in the plane of a and b, and a Born tensor is that of the atom at its site's listed position, with a row for each direction of the field. An element's sites are numbered in the structure's order.", "The values leave out spin–orbit coupling.", "The remaining notes are on the crystal's structure and ground state.", "The gap in r²SCAN is typically 20 to 30% too narrow, by our tests."], "caution": "Some of these results are doubtful; see the notes after them.", "structure": {"cell": {"a": 6.075, "c": 15.1}, "sites": [["K", "2b", 0, 0, 0.25], ["K", "4f", "1/3", "2/3", 0.1172], ["La", "2a", 0, 0, 0], ["Te", "4f", "1/3", "2/3", 0.6561], ["O", "6h", 0.5288, 0.0576, 0.25], ["O", "12k", 0.1794, 0.3588, 0.5946]], "relaxed_in": "r²SCAN", "starting_structure": "a measured one from the Crystallography Open Database"}, "values": {"electronic_permittivity": 3.04, "refractive_index": 1.74, "principal_refractive_indices": [1.72, 1.72, 1.787], "birefringence": 0.068, "reflectance_below_the_gap": 0.073, "electronic_polarisability_Å3_per_formula_unit": 23.3, "electronic_permittivity_tensor": [[2.96, 0, 0], [0, 2.96, 0], [0, 0, 3.2]], "born_charges_e": [{"site": "K1", "mean": 1.18, "tensor": [[1.24, 0, 0], [0, 1.24, 0], [0, 0, 1.06]]}, {"site": "K2", "mean": 1.23, "tensor": [[1.27, 0, 0], [0, 1.27, 0], [0, 0, 1.16]]}, {"site": "La", "mean": 4.74, "tensor": [[4.6, 0, 0], [0, 4.6, 0], [0, 0, 5.01]]}, {"site": "Te", "mean": 4.76, "tensor": [[4.33, 0, 0], [0, 4.33, 0], [0, 0, 5.61]]}, {"site": "O1", "mean": -1.77, "tensor": [[-1.24, 0, 0], [0, -1.74, 0], [0, 0, -2.34]]}, {"site": "O2", "mean": -2.1, "tensor": [[-1.32, 0, 0], [0, -2.87, -1.05], [0, -1.01, -2.1]]}]}, "ground_state": {"method": "r²SCAN", "program": "dft", "energy_above_hull_meV_per_atom": 0, "magnetic_order": "none"}, "notes_on_the_results": {"notes": ["The structure's stability wasn't tested in HSE06. In r²SCAN a vibration at Γ is imaginary, at 35i cm⁻¹."]}, "run_times": {"this_property": ["HSE06 single point (30 atoms, 9 k-points): 21 s on 16 vCPUs (AMD EPYC).", "HSE06 DFPT permittivity and Born charges with their ground state (30 atoms, 9 k-points, further k-points of its own for the field's response): 65 s on 32 vCPUs (Intel Xeon).", "Together these used 40 vCPU-minutes."]}}